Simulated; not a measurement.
{"formula": "Ti2AlC", "space_group": "P6_3/mmc", "property": "the optical frequencies, with the atoms that move in each", "method": {"name": "lattice dynamics at Γ, starting from the crystal as relaxed in r²SCAN+D3", "program": "our DFT code", "run_in": "r²SCAN+D3", "as_run": ["Our DFT code calculated the vibrations at Γ by perturbation theory in r²SCAN+D3, for the relaxed crystal."], "in_general": "The harmonic frequencies at the zone centre of the primitive cell are calculated in the ground state's own method and magnetic order, for a metal or an insulator. They leave out the longitudinal shift, anharmonicity and the rest of the zone, so they can't show that a crystal is stable. Against 15 or more crystals' measurements, r²SCAN's and HSE06's highest frequency was typically 2 or 3% off, more if soft. Our DFT code gives the force constants, or VASP the forces on displaced atoms, from which our own scripts take them. The scripts impose the crystal's symmetry and the acoustic sum rule, and find the modes."}, "notes": ["Our DFT code calculated the vibrations at Γ by perturbation theory in r²SCAN+D3, for the relaxed crystal."], "values": {"lowest_optical_vibration_at_Γ_in_cm⁻¹": 102, "highest_vibration_at_Γ_without_the_longitudinal_shift_in_cm⁻¹": 661}, "structure": {"cell": {"a": 3.039, "c": 13.636}, "sites": [["Ti", "4f", "1/3", "2/3", 0.584], ["Al", "2c", "1/3", "2/3", 0.25], ["C", "2a", 0, 0, 0]], "relaxed_in": "r²SCAN+D3", "starting_structure": "a calculated one from the Materials Project"}, "notes_on_the_results": {"notes": ["Optical vibrations at Γ in cm⁻¹, each with the element that has the largest share of its kinetic energy: 102 (×2, 89% Ti), 156 (×2, 94% Al), 156 (90% Ti), 186 (×2, 80% Al), 265 (77% Al), 275 (×2, 100% Ti), 276 (×2, 94% Ti), 333 (80% Al), 374 (100% Ti), 412 (77% Ti), 607 (90% C), 613 (90% C), 661 (×2, 89% C), 661 (×2, 89% C).", "Each element's frequency in cm⁻¹, if one of its atoms moved in every primitive cell, all in step, with the other atoms held, as a root mean square over sites and directions: Ti 277, Al 221 and C 610. That leaves out the forces between an atom and its own copies, the nearest 3.0 Å away, so an atom that moved alone could be far faster. The root mean square of all the frequencies at Γ, with the three acoustic ones as zero, is 379 cm⁻¹."]}, "run_times": {"this_calculation": ["Our DFT code, r²SCAN+D3 DFPT Γ-point phonons with their ground state (8 atoms, 1,024 k-points): 86 s on 16 vCPUs (AMD EPYC)."]}}